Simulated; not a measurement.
{"formula": "Sc3Cu2In", "space_group": "P4/mmm", "property": "orbital make-up of the electronic states", "method": {"name": "r²SCAN, with Löwdin's projections of the states", "program": "our DFT code", "known_error": "In our tests on 61 crystals, our DFT code and VASP agreed within 0.05 eV on a centre and 1 point on a share nine times in ten, but another choice of orbitals often changes a share by 10 to 60% of itself, and typically moves a centre by 0.1 eV, or by 0.3 for an early metal's d and 0.7 for a metal's p."}, "notes": ["Our DFT code projects the states on free atoms' orbitals, made orthogonal by Löwdin's method, and our own script averages over energy, so counts and shares are approximate.", "A shell's centre is the mean energy of the middle 80% of its filled states, over all its element's atoms, and its marks are the means around their 10% and 90% points. Its count includes its share of the bonds, so a formally empty shell has one too.", "Energies are from the Fermi level, and states are counted down to −12 eV, or −17 for Sc 3d, In 5s and In 5p. A shell may have gaps between its marks, so its centre is a mean and needn't be a level. Weight in a distant band can pull a mark far out, and the centre too.", "Densities of states are of both spins, and are converged to about 5%, except beside narrow peaks and in dips. Those at the Fermi level are averaged over about 0.1 eV, so beside a steep edge they take in its tail.", "The rest of the states lies in shells that aren't named, such as most elements' outer s, or in no orbital, as between the atoms. Most metals' empty p shells aren't projected on, so their neighbours' counts and shares take in part of that weight.", "The d shell of Sc is wide enough to take in part of the neighbours' states, so its weight in the filled states and at the Fermi level can be too high.", "These states are calculated without spin–orbit coupling, which would split In 5p."], "values": {"filled_shells": {"Sc 3d": {"electrons_per_atom": 1.9, "centre_eV": -1.86, "lower_mark_eV": -4.3, "upper_mark_eV": -0.2}, "Cu 3d": {"electrons_per_atom": 9.7, "centre_eV": -3.37, "lower_mark_eV": -3.8, "upper_mark_eV": -2.8}, "In 5s": {"electrons_per_atom": 1.2, "centre_eV": -5.98, "lower_mark_eV": -8.2, "upper_mark_eV": -2.7}, "In 5p": {"electrons_per_atom": 2.6, "centre_eV": -2.6, "lower_mark_eV": -6.2, "upper_mark_eV": -0.8}}, "states_at_the_fermi_level_per_eV_per_atom": 0.65, "mean_states_per_eV_per_atom_in_ranges_from_the_fermi_level": {"−1.5 to 0 eV": 0.6, "−0.3 to 0 eV": 0.62, "0 to 0.3 eV": 0.8, "0 to 1.5 eV": 0.98}, "shares_at_the_fermi_level_percent": {"Sc 3d": 68, "In 5p": 7, "Cu 3d": 6, "In 5s": 1, "the rest": 18}, "states_at_the_fermi_level_per_eV_per_atom_of_its_element": {"Sc 3d": 0.89, "Cu 3d": 0.12, "In 5s": 0.023, "In 5p": 0.28}}, "structure": {"cell": {"a": 3.278, "c": 10.472}, "sites": [["Sc", "1a", 0, 0, 0], ["Sc", "2g", 0, 0, 0.3031], ["Cu", "2h", 0.5, 0.5, 0.1528], ["In", "1d", 0.5, 0.5, 0.5]], "relaxed_in": "r²SCAN", "starting_structure": "a calculated one from the Alexandria database"}, "ground_state": {"method": "r²SCAN", "program": "our DFT code", "energy_above_hull_meV_per_atom": 21, "magnetic_order": "none"}, "notes_on_the_results": {"notes": ["Within 1.5 eV of the Fermi level the density of states, per eV and atom and averaged over about 0.1 eV, is highest (1.44) at +1.30 eV. Within 1.5 eV of the Fermi level it is lowest (0.47) at the lower end of that range."]}, "run_times": {"this_property": ["Our DFT code, r²SCAN single point with density of states (6 atoms, 484 k-points, 2,800-point k-mesh for the density of states): 29 s on 4 vCPUs (AMD EPYC)."]}}